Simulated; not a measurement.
{"formula": "Li4CrRhO6", "space_group": "P1", "property": "Bader charges", "method": {"name": "r²SCAN+U (U = 1 eV on Cr), with Bader's analysis of the density", "program": "our DFT code", "known_error": "In our tests on over 100 crystals, our DFT code's and VASP's mean charges of an element differed by 0.01 e in the median, and by about 0.3 e at most, in perchlorates, where our DFT code's match a calculation with all the electrons."}, "notes": ["Sites are numbered by element in the order of the structure's list, and are given only where an element's atoms differ by 0.05 e or more.", "A Bader charge is not an oxidation state: in a salt it's usually smaller, and in an alloy it also counts how the atoms share the space.", "Our own script averages the atoms' charges, and gives any maximum of the density on a bond between two like atoms of a non-metal or metalloid to those atoms.", "The remaining notes are on the crystal's structure and ground state.", "r²SCAN+U can choose the wrong magnetic order, or give one to a crystal that really has none.", "With a U, an order of the d orbitals can distort a crystal far more than it really does."], "caution": "The crystal's structure or ground state is in some doubt; see the notes after the results.", "values": {"mean_charges_e": {"Li": 0.9, "Cr": 2.03, "Rh": 1.59, "O": -1.21}, "charges_of_unlike_sites_e": {"O1": -1.21, "O2": -1.2, "O3": -1.23, "O4": -1.16, "O5": -1.18, "O6": -1.24}, "mean_basin_volumes_Å3": {"Li": 2.9, "Cr": 6.7, "Rh": 10.6, "O": 12.6}}, "structure": {"cell": {"a": 5.006, "b": 5.019, "c": 5.036, "alpha": 70.51, "beta": 80.36, "gamma": 60.82}, "sites": [["Li", "1a", 0, 0, 0], ["Li", "1a", 0.0018, 0.4961, 0.5027], ["Li", "1a", 0.329, 0.3222, 0.0045], ["Li", "1a", 0.6789, 0.6643, 0.0011], ["Cr", "1a", 0.3313, 0.823, 0.503], ["Rh", "1a", 0.6724, 0.167, 0.5026], ["O", "1a", 0.0084, 0.2185, 0.2673], ["O", "1a", 0.0171, 0.7661, 0.7358], ["O", "1a", 0.3498, 0.0638, 0.7286], ["O", "1a", 0.3503, 0.5889, 0.2758], ["O", "1a", 0.6463, 0.4223, 0.7356], ["O", "1a", 0.6465, 0.919, 0.2763]], "relaxed_in": "r²SCAN+U (U = 1 eV on Cr)", "starting_structure": "a calculated one from the Open Quantum Materials Database"}, "ground_state": {"method": "r²SCAN+U", "program": "our DFT code", "energy_above_hull_meV_per_atom": 22, "magnetic_order": "antiferromagnetic"}, "notes_on_the_results": {"notes": ["The remaining notes are on the crystal's structure and ground state.", "The crystal's relaxation began in space group C2 with 12 atoms in the primitive cell, and didn't keep that symmetry.", "Against the structure on which the magnetic orders were first compared, the lowest one's relaxation strains the crystal by up to 1.1% and shifts atoms by up to 0.05 Å.", "The crystal has moments on Rh, which has no U, and in our tests on such compounds the gap in r²SCAN+U was typically a third of HSE06's.", "The ground state leaves out spin–orbit coupling, which is strong on Rh, and can change or remove the moments, and with them the order and any gap."]}, "run_times": {"this_property": ["Our DFT code, r²SCAN+U single point with Bader charges (24 atoms, 240 k-points, spin-polarised): 3.1 min on 16 vCPUs (Intel Xeon)."]}}